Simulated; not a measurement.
{"formula": "RbGdBeS3", "space_group": "Cmcm", "property": "relaxed structure and formation energy", "method": {"name": "r²SCAN+rVV10", "program": "dft"}, "notes": ["A learned potential took the relaxation's first steps, and DFT finished it. No distortion of lower symmetry was looked for, except any that an order of spins or orbitals brings, so the crystal may be unstable against one.", "The hull is built from a list of measured and predicted phases of these elements, in the same method. Most of those were relaxed by a learned potential and then loosely by DFT, which in a few left the potential's cell as it was.", "A label such as S1 counts that element's sites, in the structure's order.", "Our list of phases has no other structure of this formula, so none was compared.", "Its gap is called direct or indirect in the zone of the magnetic cell, which is twice as large as the crystal's primitive cell and folds its bands.", "The gap in r²SCAN+rVV10 is typically 20 to 30% too narrow, by our tests.", "r²SCAN+rVV10 can choose the wrong magnetic order, or give one to a crystal that really has none."], "values": {"formation_energy_eV_per_atom": -1.781, "energy_above_hull_meV_per_atom": 58, "cohesive_energy_eV_per_atom": 4.82, "band_gap_eV": 2.95, "gap_is_direct": false, "least_direct_gap_eV": 3.04, "density_g_per_cm3": 3.91, "volume_Å3_per_atom": 24.62, "magnetic_order": "antiferromagnetic", "kind_of_order_is_decided_in_this_method": true, "net_moment_μB_per_formula_unit": 0.0, "dimensions_of_bonding": 3, "is_polar": false, "nearest_neighbours_Å": {"Be–S": 2.08, "Gd–S": 2.72, "Rb–S": 3.35}, "neighbours": {"Rb": "8 S (6 at 3.35 and 2 at 3.87 Å) and 2 Be at 3.71 Å [1 more S at 4.48 Å]", "Gd": "6 S (2 at 2.72 and 4 at 2.74 Å) [GdS₆ octahedron, angles 82 to 98°]", "Be": "4 S (2 at 2.08 and 2 at 2.36 Å, the nearest two 117° apart) [BeS₄ tetrahedron, uneven bonds, angles 107 to 117°]", "S1": "2 Be at 2.36 Å (111° apart), 2 Gd at 2.72 Å and 2 Rb at 3.35 Å", "S2": "1 Be at 2.08 Å, 2 Gd at 2.74 Å and 3 Rb (2 at 3.35 and 1 at 3.87 Å)"}, "shortest_distances_of_other_pairs_Å": {"Gd–Be": 3.33, "Rb–Rb": 3.91, "Gd–Gd": 3.91, "Be–Be": 3.91}, "lowest_mixture_of_other_formulas": [{"formula": "RbGdS2", "space_group": "R-3m", "share_of_atoms": 0.667, "formation_energy_eV_per_atom": -2.139, "structure_is_from": "the Materials Project"}, {"formula": "BeS", "space_group": "F-43m", "share_of_atoms": 0.333, "formation_energy_eV_per_atom": -1.237, "structure_is_from": "the Materials Project"}], "energy_above_that_mixture_meV_per_atom": 58}, "structure": {"cell": {"a": 3.909, "b": 14.403, "c": 10.495}, "sites": [["Rb", "4c", 0, 0.2626, 0.25], ["Gd", "4a", 0, 0, 0], ["Be", "4c", 0, 0.5436, 0.25], ["S", "4c", 0, 0.9512, 0.25], ["S", "8f", 0, 0.3809, 0.5812]], "relaxed_in": "r²SCAN+rVV10", "before_relaxation": {"source": "a calculated one from the Open Quantum Materials Database", "space_group": "Cmcm", "cell": {"a": 3.913, "b": 14.84, "c": 10.558}, "sites": [["Rb", "4c", 0, 0.258, 0.25], ["Gd", "4a", 0, 0, 0], ["Be", "4c", 0, 0.5387, 0.25], ["S", "4c", 0, 0.9498, 0.25], ["S", "8f", 0, 0.3855, 0.5837]]}}, "notes_on_the_results": {"notes": ["Through its 6 S, Gd shares edges with 2 Gd and 4 Be, and corners with 2 Gd (Gd–S–Gd 150°). Through its 4 S, Be shares edges with 4 Gd, and corners with 2 Be (Be–S–Be 111°). That count leaves out Rb.", "The formation energy is relative to bcc Rb, ferromagnetic hcp Gd, hcp Be and orthorhombic S₈."], "on_the_method": {"known_error": "On compounds with a large volume per atom in our tests, it missed measured formation enthalpies by 0.06 eV per atom and volumes by 1.7% on average. Its competing phases and elements may have used any of our builds. Put on one zero, their energies agreed within 0.13 meV per atom in nine of ten, but about one magnetic run in fifty ended in another state."}}, "run_times": {"relaxation_and_ground_state": ["The learned potential PET-OMat, first guess at the structure, which DFT may not use (12 atoms): 8 s on 4 vCPUs (AMD EPYC).", "r²SCAN+rVV10 single point, 4 runs (12 atoms, 48 k-points, spin-polarised): from 22 s (light settings) to 36 s on 4 vCPUs (Intel Xeon), summing to 1.7 min.", "r²SCAN+rVV10 single point, 9 runs (spin-polarised): from 8 s (24 atoms, 24 k-points, light settings) to 44 s (24 atoms, 72 k-points) on 16 vCPUs (Intel Xeon), summing to 2.2 min.", "r²SCAN+rVV10 relaxation (12 atoms, 48 k-points, spin-polarised, 6 steps): 19 s on 16 vCPUs (Intel Xeon).", "r²SCAN+rVV10 single point with band energies, 3 runs (24 atoms, 72 k-points, spin-polarised): from 27 s (bands at 22 k-points) to 40 s (bands at 69 k-points) on 16 vCPUs (Intel Xeon), summing to 98 s.", "Together these used 75 vCPU-minutes."]}}